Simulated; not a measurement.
{"conductor": "HfN (rock salt)", "boundary": "Σ3 (55-1)/(117)[1-10] asymmetric tilt boundary", "disorientation_deg": 60.0, "series": ["The resistance of grain boundaries in HfN (rock salt): the misorientation of the (111) twin, on other planes through [1-10]", "The resistance of the Σ3 (55-1)/(117)[1-10] asymmetric tilt boundary in cubic conductors"], "method": "Landauer transmission at zero bias between two semi-infinite perfect crystals, from plane-wave PAW DFT in our DFT code, in r²SCAN, PBEsol, LAK (the meta-GGA of Lebeda, Aschebrock and Kümmel) and PBEsol+SOC (with spin–orbit coupling), all on one structure. The junction's potential comes from a slab of 155 atoms, with about 15 Å or more of each crystal, k-points that span 57 Å or more, Fermi–Dirac occupations at 300 K and no search for lower electronic states. Each crystal's potential comes from a bulk run of its own. The plane waves fade out smoothly around 510 eV in r²SCAN, 480 eV in PBEsol, 570 eV in LAK and 480 eV in PBEsol+SOC. The conductance per area, G, is averaged over the electrons' energies at 300 K, with the atoms at rest, and is summed over 343 inequivalent k-points in r²SCAN, on a fixed mesh of 36×36. With G₁ and G₂ the perfect crystals' ballistic conductances, the specific resistance is 1/G − (1/G₁ + 1/G₂)/2, a formula that takes the arriving electrons' directions to be randomised. 1 fΩ m² is 10⁻¹⁵ Ω m². In r²SCAN, PBEsol, LAK and PBEsol+SOC we left out the program's second self-consistent run, at 300 K and on refined k-points.", "structure_found_by": "The clean boundary is flat, ordered and at 0 K. 671 trials on interatomic potentials, ranked by the learned potential PET-MAD, proposed its forms, at the crystal's own composition. r²SCAN relaxed the best in a periodic bicrystal, whose boundaries are about 14 Å apart, and this is the lowest that ended soundly, or the simplest that ties with it. It was then set between two perfect crystals at r²SCAN's lattice, which were held at the offset of that bicrystal's grains, and r²SCAN relaxed the 20 Å between them again, in a slab with about 7 Å or more of each.", "tests": "On 15 ordered grain boundaries in 11 conductors, 25 Å of each crystal in the slab changed the resistance by at most 0.5%. Relaxing a region about 10 Å thicker around each of those boundaries changed its resistance by at most 2%. As a second code, SIESTA with TBtrans repeated 200 of our smaller ordered boundaries in PBEsol, on the same structures and by the same formula. Of those, 95 had a guest, and 183 were drawn at random. It gave no result on 2 more. Our DFT code's whole resistance differed from SIESTA's by a median 1.3%, and by at most 20%.", "lab_check": "We found no usable measurement of the resistance of a boundary or fault in such a compound. On elemental metals' clean boundaries this method missed its lab check, as in earlier studies, since real polycrystals resisted up to several times as much.", "doubts": ["Some of these results are doubtful; see the notes after them."], "results": {"r²SCAN": {"specific_resistance_fOhm_m2": 1.87, "conductance_per_fOhm_m2": 0.3619, "perfect_crystal's_ballistic_conductance_per_fOhm_m2": {"lower grain": 1.16, "upper grain": 1.09}, "percent_of_channels_reflected": {"lower grain": 68.7, "upper grain": 66.7}, "percent_that_must_reflect_for_want_of_a_channel_at_the_same_wavevector_of_this_cell": {"lower grain": 15.0, "upper grain": 10.0}, "change_in_the_resistance_on_every_other_k_point_percent": -0.1}, "PBEsol": {"specific_resistance_fOhm_m2": 1.72, "conductance_per_fOhm_m2": 0.3826, "perfect_crystal's_ballistic_conductance_per_fOhm_m2": {"lower grain": 1.16, "upper grain": 1.09}, "percent_of_channels_reflected": {"lower grain": 67.1, "upper grain": 64.8}, "percent_that_must_reflect_for_want_of_a_channel_at_the_same_wavevector_of_this_cell": {"lower grain": 16.0, "upper grain": 10.0}, "program's_estimate_of_the_k_sum's_error_in_the_conductance_percent": 0.5}, "LAK": {"specific_resistance_fOhm_m2": 1.96, "conductance_per_fOhm_m2": 0.35, "perfect_crystal's_ballistic_conductance_per_fOhm_m2": {"lower grain": 1.15, "upper grain": 1.08}, "percent_of_channels_reflected": {"lower grain": 69.5, "upper grain": 67.6}, "percent_that_must_reflect_for_want_of_a_channel_at_the_same_wavevector_of_this_cell": {"lower grain": 15.0, "upper grain": 10.0}, "program's_estimate_of_the_k_sum's_error_in_the_conductance_percent": 0.5}, "PBEsol+SOC": {"specific_resistance_fOhm_m2": 1.79, "conductance_per_fOhm_m2": 0.3691, "perfect_crystal's_ballistic_conductance_per_fOhm_m2": {"lower grain": 1.13, "upper grain": 1.05}, "percent_of_channels_reflected": {"lower grain": 67.4, "upper grain": 64.9}, "percent_that_must_reflect_for_want_of_a_channel_at_the_same_wavevector_of_this_cell": {"lower grain": 17.0, "upper grain": 10.0}, "program's_estimate_of_the_k_sum's_error_in_the_conductance_percent": 0.5}}, "range_across_methods_as_percent_of_their_mean": 12.8, "resistivity_that_one_such_boundary_across_a_line_every_10_nm_would_add_uOhm_cm": {"r²SCAN": 18.7, "PBEsol": 17.2, "LAK": 19.6, "PBEsol+SOC": 17.9}, "copper_calculated_likewise": {"boundary": "Σ5 (210)[001] symmetric tilt boundary", "specific_resistance_fOhm_m2": {"r²SCAN": 0.142, "PBEsol": 0.14, "LAK": 0.146}, "this_boundary's_over_that": {"r²SCAN": 13, "PBEsol": 12, "LAK": 13}}, "the_boundary": {"about": "In r²SCAN, for the clean boundary in the periodic bicrystal. A bond joins unlike atoms within 2.83 Å. An atom is disturbed if its neighbours lie, as a root mean square, over a tenth of the shortest bond from their places in either grain.", "lattice_constants_A": [4.525, 4.525, 4.525], "energy_J_m2": 1.079, "excess_volume_A3_per_A2": 0.66, "repeat's_area_A2": 36.6, "the_boundary's_plane_is": "no mirror or glide plane", "disturbed_atoms_per_nm2": 52.0, "net_bonds_missing_per_nm2": 16.4, "shortest_distances_A": {"bicrystal": {"Hf–Hf": 3.06, "Hf–N": 2.1, "N–N": 2.79}, "bulk": {"Hf–Hf": 3.2, "Hf–N": 2.26, "N–N": 3.2}}}, "its_electrons": {"method": "r²SCAN", "percent_reflected_at_0.15_eV_below_the_Fermi_level_at_it_and_0.15_eV_above": [69, 68, 67], "least_and_most_Bader_charge_e": {"between_the_crystals": {"Hf": [1.48, 2.2], "N": [-2.04, -1.8]}, "in_the_lower_crystal": {"N": -2.02, "Hf": 2.03}}}, "structure": {"repeat_in_the_plane_A": [[3.1999, 0.0, 0.0], [1.5999, 11.4259, 0.0]], "lower_crystal": {"fills_the_heights_below_A": 3.905, "vectors_A": [[-3.1999, 0.0, 0.0], [-1.5999, -11.4259, 0.0], [0.0, 4.4807, 0.6337]], "atoms_A": [["Hf", 3.2, 2.688, 4.063], ["N", 3.2, 0.0, 6.915]]}, "atoms_between_A": [["Hf", 3.2, 2.681, 4.081], ["N", 3.2, 4.924, 4.383], ["Hf", 3.2, 7.166, 4.705], ["N", 3.2, 9.405, 4.998], ["Hf", 1.6, 0.223, 5.31], ["N", 1.6, 2.462, 5.644], ["Hf", 1.6, 4.708, 5.979], ["N", 1.6, 6.948, 6.286], ["Hf", 1.6, 9.183, 6.562], ["N", 0.0, -0.006, 6.91], ["Hf", 3.2, 2.245, 7.233], ["N", 3.2, 4.485, 7.57], ["Hf", 3.2, 6.717, 7.863], ["N", 3.2, 8.962, 8.155], ["Hf", 3.2, 11.197, 8.486], ["N", 1.6, 2.009, 8.842], ["Hf", 1.6, 4.252, 9.135], ["N", 1.6, 6.504, 9.475], ["Hf", 1.6, 8.763, 9.793], ["N", 1.6, 10.944, 10.064], ["Hf", 3.2, 1.727, 10.411], ["N", 3.2, 4.028, 10.729], ["Hf", 3.2, 6.403, 11.105], ["N", 3.2, 8.509, 11.182], ["Hf", 3.2, 10.689, 11.74], ["N", 1.6, 1.574, 11.94], ["Hf", 1.6, 3.776, 12.328], ["N", 1.6, 5.986, 12.59], ["Hf", 3.2, 1.253, 13.577], ["N", 3.2, 3.561, 13.796], ["N", 3.2, 11.03, 13.941], ["Hf", 3.2, 5.964, 14.141], ["Hf", 1.6, 9.39, 14.242], ["N", 3.2, 8.013, 14.6], ["Hf", 1.6, 3.32, 15.39], ["N", 3.2, 1.657, 15.837], ["Hf", 1.6, 0.099, 16.063], ["N", 1.6, 9.951, 16.375], ["Hf", 3.2, 8.326, 16.772], ["N", 1.6, 6.892, 17.196], ["Hf", 3.2, 5.317, 17.346], ["N", 1.6, 3.727, 17.694], ["Hf", 3.2, 2.182, 17.968], ["N", 1.6, 0.603, 18.318], ["Hf", 1.6, 10.437, 18.65], ["N", 3.2, 8.874, 18.992], ["Hf", 1.6, 7.318, 19.346], ["N", 3.2, 5.743, 19.593], ["Hf", 1.6, 4.181, 19.927], ["N", 3.2, 2.612, 20.205], ["Hf", 1.6, 1.047, 20.568], ["N", 1.6, 10.903, 20.847], ["Hf", 3.2, 9.348, 21.214], ["N", 1.6, 7.773, 21.546], ["Hf", 3.2, 6.193, 21.849], ["N", 1.6, 4.626, 22.149], ["Hf", 3.2, 3.058, 22.451], ["N", 1.6, 1.504, 22.8], ["Hf", 1.6, 11.36, 23.077], ["N", 3.2, 9.789, 23.441], ["Hf", 1.6, 8.211, 23.727]], "upper_crystal": {"fills_the_heights_above_A": 23.896, "vectors_A": [[3.1999, 0.0, 0.0], [-1.5999, 11.4259, 0.0], [0.0, -3.1365, 0.6337]], "atoms_A": [["Hf", 3.2, 2.169, 18.034], ["N", 3.2, -0.519, 20.886]]}}, "notes_on_the_results": {"doubts": ["In the transmission's longer slab r²SCAN leaves a force of 0.29 eV/Å on a relaxed atom."]}, "run_times": ["r²SCAN relaxation between two leads, in our DFT code (105 atoms): 23 s on one H100.", "r²SCAN transmission in our DFT code (155 atoms): 3,804 s on 32 vCPUs (Intel Xeon).", "PBEsol transmission in our DFT code (155 atoms): 4,896 s on 32 vCPUs (Intel Xeon).", "LAK transmission in our DFT code, in which at least one calculation stopped for want of memory (155 atoms): 1,486 s on 32 vCPUs (AMD EPYC 9755).", "LAK transmission in our DFT code (155 atoms): 153 s on one H100.", "PBEsol+SOC transmission in our DFT code (155 atoms): 814 s on one H100."]}